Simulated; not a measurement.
{"formula": "ZnVP2O7", "space_group": "P-1", "property": "magnetic ordering temperature, exchange couplings and magnons", "method": {"name": "r²SCAN+U (U = 1 eV on V) fit to collinear orders' energies, with a classical Monte Carlo", "program": "The DFT code and UppASD 6.0.2", "known_error": "On oxides and fluorides with a U it was mostly too low, and came within a quarter of the measured ordering temperature for 7 of 9 in our first test but only 1 of 11 in a second, where it gave 0.1 to 2 times the measured one, and it was far too high for a ferromagnetic iodide."}, "notes": ["These values belong to the calculated collinear order, which may well not be the real one, and another order would have others.", "The couplings are from the energies of collinear orders, with the relaxed crystal held. 22 runs were made, in cells of up to 44 atoms. The k-meshes have 20 to 48 points.", "The model leaves out anisotropy, which can hold a collinear order against a small gain.", "The Curie–Weiss temperature is much rougher than an ordering temperature, and can have the wrong sign where couplings compete.", "A coupling's neighbours are the number of such pairs that an atom of its first site has, on average.", "With the same couplings, quantum spins S would have mean-field and Curie–Weiss temperatures (S + 1)/S times as large as these classical ones.", "With a U the couplings and magnons may still be too strong. Classical spins order too low, which can hide that in the temperature.", "The remaining notes are on the crystal's structure and ground state.", "In our tests on oxides, the gap in r²SCAN with a U missed measured ones by 0.5 eV on average, and was about as often too wide as too narrow.", "r²SCAN+U can choose the wrong magnetic order, or give one to a crystal that really has none."], "caution": "Some of these results are doubtful; see the notes after them.", "values": {"neel_temperature_K": null, "mean_field_temperature_K": null, "curie_weiss_temperature_K": -15, "model_keeps_the_order": false, "magnon_bandwidth_meV": null, "mean_spins_with_what_they_induce_μB": {"V": 3.0}, "chief_couplings": [{"pair": "V–V", "distance_Å": 3.33, "neighbours": 1, "spins": "opposed", "J_meV": -3.82}, {"pair": "V–V", "distance_Å": 5.03, "neighbours": 1, "spins": "opposed", "J_meV": -0.18}, {"pair": "V–V", "distance_Å": 5.39, "neighbours": 1, "spins": "opposed", "J_meV": 0.22}, {"pair": "V–V", "distance_Å": 5.54, "neighbours": 1, "spins": "opposed", "J_meV": -0.4}, {"pair": "V–V", "distance_Å": 6.45, "neighbours": 2, "spins": "parallel", "J_meV": 0.15}, {"pair": "V–V", "distance_Å": 6.71, "neighbours": 1, "spins": "opposed", "J_meV": -0.06}, {"pair": "V–V", "distance_Å": 7.03, "neighbours": 2, "spins": "parallel", "J_meV": -0.01}, {"pair": "V–V", "distance_Å": 7.32, "neighbours": 2, "spins": "parallel", "J_meV": 0.0}]}, "structure": {"cell": {"a": 5.581, "b": 6.454, "c": 7.316, "alpha": 81.7, "beta": 87.41, "gamma": 71.12}, "sites": [["Zn", "2i", 0.2471, 0.152, 0.207], ["V", "2i", 0.3372, 0.6629, 0.6507], ["P", "2i", 0.1823, 0.684, 0.0935], ["P", "2i", 0.2327, 0.1977, 0.6208], ["O", "2i", 0.0543, 0.2078, 0.4655], ["O", "2i", 0.0813, 0.2798, 0.7982], ["O", "2i", 0.1014, 0.6936, 0.8941], ["O", "2i", 0.2894, 0.8625, 0.1209], ["O", "2i", 0.3456, 0.449, 0.1685], ["O", "2i", 0.3895, 0.3507, 0.5706], ["O", "2i", 0.3998, 0.9604, 0.6831]], "relaxed_in": "r²SCAN+U (U = 1 eV on V)", "starting_structure": "a calculated one from the Alexandria database"}, "ground_state": {"method": "r²SCAN+U", "program": "dft", "energy_above_hull_meV_per_atom": 20, "magnetic_order": "antiferromagnetic"}, "notes_on_the_results": {"notes": ["They are fitted to E = −Σ J e·e over pairs of unit vectors, so a positive J favours parallel spins. There are 11 couplings, out to 7.3 Å, which take in those of longer bonds. Of the couplings, 3 are too small to tell from none, and taken as none. The fit misses the energies by 0.00 meV per spin, where those energies span 4.7 meV per spin. One of the orders lies 0.15 meV per spin below the calculated order.", "All of one atom's couplings add up to: V +4.52 meV. In such a sum each counts as positive where it favours this order. In the model, parallel spins lie 4.2 meV per spin above this order, with the structure held.", "Cooled in UppASD, the model ends in another collinear order, 0.16 meV per spin below this order. That gain is 6.4% of the cooled state's energy. In that state the V–V pairs at 5.39 Å that are opposed in this order have a mean cosine of +1.00, and the V–V pairs at 6.71 Å that are opposed in this order have a mean cosine of +1.00.", "In a classical Monte Carlo (UppASD) the cooled state orders at 5.1 K, against 19 K in mean field. Since that state isn't the collinear order that was calculated, neither of its temperatures is given as a value.", "The remaining notes are on the crystal's structure and ground state.", "Another structure of this formula, one from the Materials Project in space group P2_1/c, lies 6 meV per atom below the crystal."]}, "run_times": {"this_property": ["r²SCAN+U single point, 22 runs (spin-polarised): from 11 s (44 atoms, 20 k-points) to 37 s (44 atoms, 24 k-points) on 16 vCPUs, summing to 9.1 min.", "UppASD, classical Heisenberg Monte Carlo temperature scan with the model's ground state (2 spins and 11 couplings per cell, supercells of some thousands of spins): 25 s on 16 vCPUs (AMD EPYC).", "Together these used 2.5 vCPU-hours."]}}